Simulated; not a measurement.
{"formula": "AgBiTe2", "space_group": "R-3m", "property": "Seebeck coefficient against doping and temperature", "of": {"carriers": "holes"}, "method": {"name": "Boltzmann equation at a constant relaxation time, on r²SCAN's bands with spin–orbit coupling and without rVV10", "program": "The DFT code and BoltzTraP2 26.3.1", "known_error": "In our tests on six undoped semimetals at 300 K, it had the wrong sign in four, and missed the measured coefficients by 9 to 177 μV/K. In later tests with the DFT code on ScAs and WSi₂, whose bands overlap by over 1 eV, it had the right signs, and missed their small coefficients by up to 7 μV/K. In our tests on 18 doped crystals with gaps under 1 eV in r²SCAN, it missed 76 measured coefficients by 24 μV/K in the median, and nine in ten by under 100."}, "notes": ["BoltzTraP2 interpolated the bands from 773 k-points that symmetry leaves distinct, and misses further points near the edges by about 2 meV.", "Each mass is that of one parabolic band with as many holes and the same conductivity or Seebeck coefficient. Those are of the holes alone, and count the undoped crystal's own among them.", "The values without an axis are for grains of all orientations side by side.", "While one sign of carrier conducts, the coefficient depends on how the relaxation time changes with energy, and not on its length. The second set of values has scattering in proportion to the density of states, which in doped crystals missed measurements by more, nearly always falling short, and sometimes had the wrong sign. Among undoped semimetals it had the measured sign in CoSi, NbP, NbAs, TaAs and ScAs, but on r²SCAN's bands not in Fe₂VAl.", "Doping only moves the Fermi level in the static crystal's bands, which is crude at 10²¹ per cm³. Phonon drag and polarons are left out, and whether the crystal can be so doped or so heated isn't calculated.", "The remaining notes are on the crystal's structure and ground state.", "r²SCAN+rVV10 puts Cu's and Ag's filled d levels too high, so such a compound's gap is typically 0.6 to 1.1 eV too narrow, and can close."], "caution": "Some of these results are doubtful; see the notes after them.", "values": {"net_doping_per_cm3": [1e+18, 1e+19, 1e+20, 1e+21], "seebeck_coefficient_microvolt_per_K": {"300 K": [23, 47, 143, 57], "600 K": [24, 33, 104, 99], "900 K": [18, 22, 62, 123]}, "seebeck_coefficient_with_scattering_by_density_of_states_microvolt_per_K": {"300 K": [-36, -26, 37, 42], "600 K": [-47, -44, -11, 62], "900 K": [-40, -38, -23, 60]}, "seebeck_coefficient_by_axis_microvolt_per_K": {"a": {"300 K": [31, 55, 146, 59], "600 K": [34, 43, 113, 100], "900 K": [27, 31, 71, 124]}, "c": {"300 K": [8, 33, 139, 54], "600 K": [7, 15, 88, 97], "900 K": [1, 5, 45, 121]}}, "conductivity_over_relaxation_time_1e18_per_ohm_m_s": {"300 K": [8.1, 8.2, 15, 120], "600 K": [22, 22, 25, 110], "900 K": [40, 40, 41, 110]}, "conductivity_over_relaxation_time_by_axis_1e18_per_ohm_m_s": {"a": {"300 K": [7.8, 7.9, 15, 120], "600 K": [21, 21, 25, 110], "900 K": [39, 39, 41, 110]}, "c": {"300 K": [8.7, 8.7, 16, 110], "600 K": [23, 23, 26, 100], "900 K": [42, 42, 43, 100]}}, "undoped_seebeck_coefficient_microvolt_per_K": {"300 K": 20, "600 K": 23, "900 K": 17}, "undoped_seebeck_coefficient_with_scattering_by_density_of_states_microvolt_per_K": {"300 K": -37, "600 K": -47, "900 K": -40}, "undoped_seebeck_coefficient_by_axis_microvolt_per_K": {"a": {"300 K": 28, "600 K": 33, "900 K": 26}, "c": {"300 K": 5, "600 K": 6, "900 K": 0}}, "undoped_conductivity_over_relaxation_time_1e18_per_ohm_m_s": {"300 K": 8.1, "600 K": 22, "900 K": 40}, "undoped_conductivity_over_relaxation_time_by_axis_1e18_per_ohm_m_s": {"a": {"300 K": 7.8, "600 K": 21, "900 K": 39}, "c": {"300 K": 8.7, "600 K": 23, "900 K": 42}}, "undoped_carriers_of_each_sign_per_cm3": {"300 K": 2.8e+19, "600 K": 8.2e+19, "900 K": 1.7e+20}, "fermi_level_below_the_valence_band_top_eV": {"300 K": [0.01, 0.02, 0.06, 0.21], "600 K": [0.0, 0.0, 0.03, 0.19], "900 K": [-0.02, -0.02, 0.01, 0.17]}, "conductivity_mass_in_electron_masses": {"300 K": [0.2, 0.2, 0.21, 0.24], "600 K": [0.23, 0.23, 0.23, 0.26], "900 K": [0.25, 0.25, 0.25, 0.28]}, "seebeck_mass_in_electron_masses": {"300 K": [1.4, 1.5, 1.7, 1.9], "600 K": [1.8, 1.8, 1.8, 1.8], "900 K": [1.8, 1.8, 1.8, 1.8]}, "highest_power_factor_over_relaxation_time_1e10_W_per_m_K2_s": {"300 K": 51, "600 K": 110, "900 K": 160}, "doping_at_that_power_factor_per_cm3": {"300 K": 4e+20, "600 K": 7e+20, "900 K": 1e+21}, "seebeck_coefficient_at_that_power_factor_microvolt_per_K": {"300 K": 100, "600 K": 120, "900 K": 123}, "overlap_of_these_bands_eV": 0.03}, "structure": {"cell": {"a": 4.382, "c": 20.952}, "sites": [["Ag", "3a", 0, 0, 0], ["Bi", "3b", 0, 0, 0.5], ["Te", "6c", 0, 0, 0.2559]], "relaxed_in": "r²SCAN+rVV10", "starting_structure": "a calculated one from the Materials Project"}, "ground_state": {"method": "r²SCAN+rVV10", "program": "dft", "energy_above_hull_meV_per_atom": 13, "magnetic_order": "none"}, "notes_on_the_results": {"notes": ["The undoped crystal's own electrons and holes change the coefficient by 10 μV/K or more up to 10²⁰ per cm³ at 300 K, up to 10²⁰ at 600 K and up to 10²¹ at 900 K, and the second set's often at heavier doping and lower temperature too. Those values hang on the overlap, and on giving electrons and holes the same relaxation time. r²SCAN can close a real gap. HSE06 gives these bands a gap of 0.15 eV.", "The bands have an overlap of 0.03 eV, against a gap of 0.06 eV without spin–orbit coupling. A narrow gap or an overlap can change much with the method, and these results with it.", "Within 0.3 eV of their top, the valence bands have maxima at a point near k = (0.2, 0.2, 0) (6 valleys), at a point near k = (0.11, 0, 1.11) (6 valleys, 0.12 eV lower) and at the zone-boundary point k = (0, 0.5, 1) (3 valleys, 0.25 eV lower). Here k is in the reciprocal axes of the conventional cell. Valleys with a barrier of under 15 meV between them count as one.", "If the real crystal has a gap, even HSE06 may leave it too narrow or closed, since the structure was relaxed without one, which can move the bonds that set it.", "The undoped values hang on the overlap, and the coefficient above all on the assumption that electrons and holes have the same relaxation time. At 300, 600 and 900 K the two sets disagree even in its sign, so the bands alone don't settle it.", "The highest power factor is sought among the dopings of 10¹⁷ to 10²¹ per cm³ that give the coefficient the carriers' own sign, and leave the Fermi level within 0.5 eV of the overlap. At 900 K it is still rising at one of those limits.", "The remaining notes are on the crystal's structure and ground state.", "Learned potentials relaxed some other structures of this formula and put them higher, and DFT didn't calculate them, so one may still be lower."]}, "run_times": {"this_property": ["r²SCAN single point, 3 runs (4 atoms): from 5 s (108 k-points) to 11 s (2,048 k-points) on 4 vCPUs, summing to 22 s.", "r²SCAN single point with band energies, 3 runs (4 atoms, 392 k-points): from 5 s (bands at 39 k-points) to 26 s (bands at 213 k-points) on 4 vCPUs, summing to 37 s.", "r²SCAN+SOC single point with band energies, 4 runs (4 atoms, 500 k-points): from 9 s (bands at 48 k-points) to 21 s (bands at 257 k-points) on 16 vCPUs (AMD EPYC), summing to 66 s.", "BoltzTraP2, band interpolation and Boltzmann transport (4 atoms, 4 bands, 773 irreducible k-points): 38 s on 4 vCPUs (AMD EPYC).", "BoltzTraP2, band interpolation and search for valleys (4 atoms, 4 bands, 773 irreducible k-points): 34 s on 4 vCPUs (AMD EPYC).", "Together these used 26 vCPU-minutes."]}}